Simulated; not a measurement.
{"material": "amorphous SiO₂/largely crystalline HfO₂ with an oxide layer of 75% Nb and 25% Th", "family": "dipole layers between amorphous silica and largely crystalline hafnia", "design": {"dopant": "Nb", "codopant": "Th", "share": 25}, "added_cations_1e14_per_cm2": {"Nb": 5.44, "Th": 1.81}, "method": "Learned potentials made this structure. NEP89 quenched the two films, and PET-MAD relaxed them, and then, with every mass set to 25 u, melted the middle of the stack at 5000 K, held it at 3200 K for 4.5 ps, cooled it to 1400 K in 9 ps and then to 100 K, and relaxed it. r²SCAN at 500 eV (PAW, Γ point, dipole correction) then relaxed it for up to 12 steps, towards 0.12 eV/Å. Atoms tagged 0 stayed where the potentials put them, and those tagged 2 moved as one body. The undoped stacks' and crystalline oxides' values were calculated beforehand in the DFT code, with the same PAW files. A threshold shift is the vacuum step of a blank, which is the same stack with a layer of HfO₂, less this stack's.", "check_against_measurements": "This method missed its check: for six elements, differences between mean shifts were 0.32 V off, where 0.25 was allowed and predicting no change gives 0.44. That supports a large change's direction, and not its size. The other quantities are unchecked. No measured shift was compared for Nb. No measured shift was compared for Th.", "limits": "There is no silicon channel, gate metal or fixed charge, and the layer was put at the interface by hand. The potentials have no explicit long-range electrostatics. PET-MAD's energies favour large dipoles more than r²SCAN's do, so it probably exaggerates differences between layers. The slab's free faces can set its gap. The melt's height is fixed by an assumed volume for each oxide, which the added thickness mostly repeats.", "note": "This is one small glass. Its step scatters from glass to glass by 0.6 to 1.2 V, depending on the layer, so only the mean of many is a prediction. A state's shares are as the DFT code divides it among the atoms, and another division would give other shares.", "zero_of_the_shifts": "The blank only adds HfO₂ to HfO₂, which should shift nothing, yet its vacuum step lies 0.26 ± 0.05 V from that of the stack with no layer, for an unknown cause. So the zero of these shifts is unsure by about that much, and those from the blank were mostly more negative than the measured ones. This layer's mean shift is negative from the blank and positive from the stack with no layer, so the calculation doesn't show which way it moves a threshold.", "threshold_shift_of_all_cells_V": {"mean": -0.131, "standard_error": 0.058, "cells": 126, "mean_from_the_stack_with_no_layer": 0.15}, "r2SCAN": {"vacuum_step_hafnia_less_silica_eV": -1.124, "slab_gap_eV": 3.2, "highest_filled_state_shares": {"O": 0.95, "Si": 0.01, "Hf": 0.02, "Th": 0.01, "Nb": 0.02}, "lowest_empty_state_shares": {"O": 0.29, "Si": 0.01, "Hf": 0.02, "Th": 0.01, "Nb": 0.67}, "threshold_shift_V": -0.401, "largest_force_left_eV_per_angstrom": 0.307, "dopants": {"Nb": {"effective_coordination_number": 4.56, "oxygen_bond_angstrom": 1.915, "share_of_its_oxygens_on_Si": 0.19, "share_of_its_oxygens_on_Hf": 0.56}, "Th": {"effective_coordination_number": 5.34, "oxygen_bond_angstrom": 2.334, "share_of_its_oxygens_on_Si": 0.55, "share_of_its_oxygens_on_Hf": 0.18}}, "Si_O_Si_bridges": 42, "oxygens_on_one_Si": 12, "O_O_bonds": 0}, "structure_from_the_learned_potentials": {"cell_angstrom": [10.5, 10.5, 30.0], "elements": "O Si Si O O O Si O O O O Si O Si Si O Si Si O O O Si Si O O O O O O O O O Si O O O Si Si O O O Si O O O O Si O Si O Si O O O O Si O O Si Si O O Si Si O O Si O Si O O O Hf O O Hf O O Hf O O O Hf Hf Hf O O Hf O O Hf O O Hf O O O Hf O O O O O O Hf Hf O O O O O O O O O O O Hf Hf O O O O O O Hf Hf O O Hf O O Hf Hf Hf O O O O Hf O Hf Hf Hf O O O O O O O Th O Nb O O O Nb O O O O O Nb O Nb Th Nb O Nb O", "tags": "110111100111101011111011101101111001010000000011000001100111110010010000122122112221122122111222111111122111211212221221112122122211222221111221111111111111111111111111111", "positions_angstrom": [[1.459, 2.664, 9.881], [1.645, 7.993, 9.491], [0.545, 3.571, 8.927], [8.143, 4.941, 14.248], [10.398, 4.644, 9.979], [8.055, 2.85, 12.085], [4.515, 1.965, 11.951], [4.433, 6.752, 5.34], [5.133, 9.379, 5.836], [8.76, 9.45, 10.737], [4.838, 5.478, 9.623], [9.954, 6.078, 10.64], [9.121, 0.464, 12.828], [8.955, 9.348, 6.976], [5.448, 9.067, 11.805], [5.259, 4.156, 5.396], [9.318, 8.257, 16.08], [8.271, 9.596, 12.3], [2.663, 7.508, 12.393], [4.948, 1.174, 10.587], [6.718, 5.323, 12.231], [8.358, 6.497, 8.23], [2.549, 9.085, 11.986], [5.314, 3.39, 11.647], [1.937, 4.564, 11.881], [4.256, 7.725, 7.777], [8.636, 6.515, 9.799], [9.625, 5.883, 12.197], [6.817, 6.023, 8.154], [4.035, 9.729, 12.275], [8.669, 6.848, 15.585], [6.689, 9.978, 12.385], [5.772, 0.219, 9.568], [9.848, 2.943, 7.953], [9.446, 10.3, 8.19], [4.123, 4.482, 13.958], [4.066, 5.213, 5.774], [1.634, 3.042, 11.474], [5.896, 3.523, 7.806], [5.955, 1.586, 5.881], [10.474, 4.151, 5.663], [6.244, 3.152, 6.26], [1.408, 8.662, 8.013], [2.59, 8.597, 5.773], [10.284, 9.016, 6.051], [8.441, 7.936, 7.55], [6.884, 3.864, 11.55], [9.59, 1.384, 10.376], [6.064, 0.06, 6.494], [7.864, 3.404, 6.074], [1.165, 8.214, 6.48], [2.559, 4.74, 5.326], [1.379, 4.453, 7.829], [7.307, 0.731, 9.533], [8.438, 8.225, 13.126], [1.242, 4.994, 6.278], [0.971, 6.608, 6.309], [2.594, 6.642, 9.449], [9.327, 1.834, 11.904], [8.806, 0.165, 9.643], [5.59, 9.225, 10.169], [7.12, 4.082, 9.964], [9.262, 3.897, 6.738], [3.867, 6.323, 8.567], [2.368, 9.126, 10.347], [5.434, 0.229, 7.994], [4.122, 8.143, 6.179], [0.396, 7.356, 10.266], [6.134, 4.733, 8.867], [9.126, 5.378, 7.38], [7.634, 10.082, 6.337], [3.843, 5.244, 7.373], [0.907, 0.095, 14.325], [5.605, 7.676, 22.857], [5.604, 10.399, 22.664], [2.185, 5.557, 20.517], [9.104, 7.675, 22.856], [7.356, 5.19, 24.618], [10.346, 7.608, 19.237], [7.478, 6.46, 21.056], [9.107, 10.399, 22.664], [0.354, 2.749, 24.668], [9.104, 3.897, 24.245], [8.765, 4.995, 20.532], [7.138, 2.395, 19.16], [3.854, 5.19, 24.619], [9.102, 2.425, 22.856], [8.071, 5.153, 17.143], [3.854, 7.998, 24.67], [7.354, 2.748, 24.674], [9.254, 0.158, 20.333], [7.929, 3.087, 17.465], [10.422, 9.001, 15.142], [9.106, 9.146, 24.247], [0.355, 7.998, 24.67], [0.355, 10.44, 24.621], [0.233, 2.581, 12.339], [3.574, 8.098, 18.601], [8.163, 9.265, 16.553], [6.095, 6.992, 14.734], [6.937, 4.631, 19.304], [2.373, 9.118, 14.659], [8.574, 3.084, 20.378], [0.353, 5.19, 24.619], [2.105, 3.896, 24.245], [5.381, 10.268, 20.574], [3.97, 6.316, 20.963], [1.864, 6.97, 19.133], [7.354, 10.439, 24.621], [1.005, 2.635, 17.73], [4.447, 6.227, 18.367], [9.106, 5.15, 22.661], [5.039, 2.687, 19.031], [2.105, 10.398, 22.664], [5.605, 5.15, 22.662], [5.605, 2.425, 22.858], [7.294, 0.846, 20.93], [5.605, 3.896, 24.245], [7.354, 6.561, 23.145], [9.047, 1.147, 18.601], [10.147, 1.368, 15.52], [8.624, 8.861, 19.427], [2.105, 2.424, 22.856], [9.325, 5.786, 18.75], [3.855, 2.749, 24.671], [3.854, 1.31, 23.146], [5.818, 6.236, 19.906], [7.355, 7.998, 24.672], [2.104, 5.15, 22.662], [2.105, 9.146, 24.246], [0.197, 6.179, 20.924], [0.516, 9.337, 20.124], [0.354, 6.56, 23.144], [5.605, 9.146, 24.247], [0.353, 1.31, 23.145], [2.104, 7.676, 22.854], [3.854, 10.44, 24.622], [3.905, 1.072, 21.084], [10.41, 7.819, 17.254], [2.066, 0.166, 20.524], [5.129, 8.516, 17.2], [7.354, 1.31, 23.147], [3.854, 6.561, 23.144], [6.956, 9.0, 18.092], [2.894, 2.146, 11.919], [2.502, 3.93, 19.553], [6.955, 6.891, 17.878], [6.148, 4.973, 16.461], [0.975, 6.468, 14.93], [0.37, 1.219, 21.017], [3.794, 2.957, 16.574], [0.012, 4.77, 14.082], [2.298, 8.913, 17.403], [1.826, 7.896, 15.831], [3.43, 6.789, 16.001], [6.205, 0.286, 18.775], [1.327, 10.023, 12.486], [3.309, 2.652, 18.388], [5.582, 7.528, 12.208], [9.748, 4.19, 16.284], [2.691, 0.974, 18.78], [3.495, 9.226, 20.238], [1.764, 3.579, 14.574], [5.283, 6.603, 16.483], [4.757, 1.792, 13.537], [7.518, 6.521, 13.607], [3.992, 5.763, 12.268], [9.895, 2.353, 17.054], [2.44, 1.166, 14.839], [3.435, 2.776, 14.72], [5.778, 8.334, 19.824]]}, "structure_after_r2SCAN": {"cell_angstrom": [10.5, 10.5, 30.0], "elements": "O Si Si O O O Si O O O O Si O Si Si O Si Si O O O Si Si O O O O O O O O O Si O O O Si Si O O O Si O O O O Si O Si O Si O O O O Si O O Si Si O O Si Si O O Si O Si O O O Hf O O Hf O O Hf O O O Hf Hf Hf O O Hf O O Hf O O Hf O O O Hf O O O O O O Hf Hf O O O O O O O O O O O Hf Hf O O O O O O Hf Hf O O Hf O O Hf Hf Hf O O O O Hf O Hf Hf Hf O O O O O O O Th O Nb O O O Nb O O O O O Nb O Nb Th Nb O Nb O", "tags": "110111100111101011111011101101111001010000000011000001100111110010010000122122112221122122111222111111122111211212221221112122122211222221111221111111111111111111111111111", "positions_angstrom": [[1.505, 2.696, 9.872], [1.669, 8.038, 9.492], [0.545, 3.571, 8.927], [8.848, 4.755, 14.17], [10.455, 4.658, 9.983], [8.125, 2.738, 12.008], [4.622, 1.92, 11.843], [4.433, 6.752, 5.34], [5.133, 9.379, 5.836], [8.892, 9.395, 10.721], [4.842, 5.472, 9.614], [10.034, 6.099, 10.595], [9.171, 0.416, 12.804], [8.955, 9.348, 6.976], [5.635, 8.904, 11.754], [5.259, 4.156, 5.396], [10.583, 7.693, 16.246], [8.468, 9.49, 12.314], [2.737, 7.458, 12.254], [5.061, 1.117, 10.519], [7.006, 5.179, 12.282], [8.358, 6.497, 8.23], [2.734, 9.046, 11.948], [5.388, 3.38, 11.592], [2.087, 4.429, 12.04], [4.256, 7.725, 7.777], [8.668, 6.492, 9.809], [9.871, 5.872, 12.184], [6.817, 6.023, 8.154], [4.241, 9.629, 12.144], [9.996, 6.256, 15.797], [6.864, 9.744, 12.408], [5.879, 0.139, 9.538], [9.848, 2.943, 7.953], [9.446, 10.3, 8.19], [4.648, 4.286, 14.125], [4.066, 5.213, 5.774], [1.738, 2.948, 11.475], [5.896, 3.523, 7.806], [5.955, 1.586, 5.881], [10.474, 4.151, 5.663], [6.244, 3.152, 6.26], [1.408, 8.662, 8.013], [2.59, 8.597, 5.773], [10.284, 9.016, 6.051], [8.441, 7.936, 7.55], [6.981, 3.762, 11.489], [9.71, 1.338, 10.376], [6.064, 0.06, 6.494], [7.864, 3.404, 6.074], [1.165, 8.214, 6.48], [2.559, 4.74, 5.326], [1.379, 4.453, 7.829], [7.391, 0.695, 9.533], [8.785, 8.116, 13.093], [1.242, 4.994, 6.278], [0.971, 6.608, 6.309], [2.596, 6.686, 9.427], [9.436, 1.758, 11.918], [8.887, 0.132, 9.665], [5.786, 9.126, 10.121], [7.169, 4.081, 9.923], [9.262, 3.897, 6.738], [3.867, 6.323, 8.567], [2.303, 9.22, 10.372], [5.434, 0.229, 7.994], [4.122, 8.143, 6.179], [0.413, 7.398, 10.241], [6.134, 4.733, 8.867], [9.126, 5.378, 7.38], [7.634, 10.082, 6.337], [3.843, 5.244, 7.373], [2.097, -0.302, 14.775], [6.968, 7.237, 23.012], [6.967, 9.96, 22.818], [3.532, 5.214, 20.665], [10.467, 7.236, 23.01], [8.719, 4.75, 24.773], [11.675, 7.182, 19.378], [8.812, 6.026, 21.224], [10.47, 9.96, 22.818], [1.717, 2.31, 24.823], [10.467, 3.457, 24.4], [10.085, 4.595, 20.698], [8.351, 1.96, 19.378], [5.216, 4.751, 24.773], [10.466, 1.986, 23.01], [9.236, 4.719, 17.417], [5.217, 7.559, 24.825], [8.717, 2.309, 24.828], [10.605, -0.289, 20.519], [9.09, 2.628, 17.674], [11.632, 8.404, 15.229], [10.469, 8.706, 24.402], [1.718, 7.559, 24.824], [1.718, 10.001, 24.775], [0.33, 2.559, 12.331], [4.71, 7.786, 18.475], [9.463, 8.729, 16.707], [7.044, 6.747, 14.865], [8.218, 4.295, 19.407], [3.573, 8.625, 14.701], [9.758, 2.704, 20.592], [1.716, 4.751, 24.773], [3.468, 3.456, 24.399], [6.732, 9.819, 20.734], [5.318, 5.92, 21.154], [3.17, 6.594, 19.253], [8.717, 9.999, 24.775], [2.067, 2.358, 17.912], [5.733, 5.941, 18.558], [10.469, 4.71, 22.815], [6.275, 2.325, 19.037], [3.468, 9.959, 22.818], [6.968, 4.711, 22.817], [6.968, 1.986, 23.012], [8.633, 0.396, 21.105], [6.968, 3.457, 24.4], [8.717, 6.122, 23.299], [10.293, 0.746, 18.819], [11.209, 0.727, 15.858], [9.993, 8.457, 19.528], [3.468, 1.985, 23.01], [10.617, 5.381, 18.908], [5.218, 2.31, 24.826], [5.217, 0.87, 23.301], [7.112, 5.914, 20.061], [8.718, 7.558, 24.827], [3.467, 4.71, 22.816], [3.468, 8.706, 24.4], [1.538, 5.786, 21.072], [1.866, 8.912, 20.284], [1.717, 6.121, 23.299], [6.968, 8.707, 24.402], [1.716, 0.871, 23.3], [3.467, 7.237, 23.008], [5.217, 10.0, 24.776], [5.247, 0.627, 21.231], [11.734, 7.274, 17.366], [3.424, -0.232, 20.64], [6.432, 8.211, 17.369], [8.717, 0.871, 23.301], [5.217, 6.122, 23.299], [8.269, 8.634, 18.264], [3.01, 2.023, 11.787], [3.797, 3.58, 19.725], [8.204, 6.531, 18.005], [7.381, 4.634, 16.572], [2.429, 5.963, 14.667], [1.716, 0.794, 21.166], [4.658, 2.905, 16.679], [0.69, 4.598, 14.228], [3.367, 8.619, 17.373], [2.99, 7.418, 15.865], [4.61, 6.476, 16.359], [7.513, -0.08, 18.945], [1.795, 10.002, 12.863], [4.522, 2.355, 18.471], [5.619, 7.367, 12.188], [10.721, 3.713, 16.301], [3.866, 0.687, 18.908], [4.862, 8.868, 20.138], [2.279, 2.973, 14.541], [6.55, 6.27, 16.648], [5.0, 1.642, 13.376], [8.148, 6.214, 13.389], [4.083, 5.735, 12.575], [11.0, 1.912, 17.258], [3.572, 0.777, 15.41], [4.05, 2.581, 14.844], [7.29, 7.969, 20.076]]}, "run_times": ["melt and quench of 2 cells with the learned potential PET-MAD, 64 runs (171 atoms): 2,318 to 5,538 s each on 4 vCPUs (AMD EPYC, Intel Xeon).", "r²SCAN relaxation, 128 runs (171 atoms): 137 to 704 s each on 16 vCPUs (AMD EPYC, Intel Xeon).", "HSE06 single point, 4 runs (171 atoms): 494 to 1,164 s each on 16 vCPUs (AMD EPYC, Intel Xeon)."]}